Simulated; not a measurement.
{"formula": "Na2S2", "space_group": "P6_3/mmc", "property": "relaxed structure and ground state", "method": {"name": "r²SCANh", "program": "dft", "in_general": "The crystal is relaxed with density functional theory in a plane-wave PAW code, using r²SCANh, a hybrid of r²SCAN with a tenth of exact exchange, with spin. DFT starts from a learned potential's guess (PET-MAD or PET-OMat) where that lies near the starting structure, and from the starting structure too where the guess goes far. A few collinear magnetic orders are tried wherever a moment survives, and the relaxation keeps the starting symmetry unless such an order lowers it. All this is at 0 K, for perfectly ordered crystals, without zero-point energy, spin–orbit coupling, a Hubbard U or long-range dispersion forces. Here r²SCAN relaxes each crystal first and searches its magnetic orders. r²SCANh then relaxes it again on a coarser k-mesh, and its energy is corrected to the usual mesh by the change that r²SCAN shows between the two. That leaves an error of about 2 meV per atom in an insulator, and up to 20 in a metal. Where both functionals give a crystal no moments and a gap of over 0.15 eV, and r²SCAN shows that the coarser mesh displaces its structure, that is corrected in the same way.", "caveats": ["This is β-Na₂S₂, one of its two hexagonal forms."]}, "notes": ["Its formula, as written here, counts as 2 formula units."], "values": {"volume_Å3_per_atom": 21.94, "density_g_per_cm3": 2.08, "formation_energy_eV_per_atom": -1.022, "band_gap_eV": 2.28, "least_direct_gap_eV": 2.28, "magnetic_order": "none"}, "structure": {"cell": {"a": 4.454, "c": 10.217}, "sites": [["Na", "2a", 0, 0, 0], ["Na", "2c", "1/3", "2/3", 0.25], ["S", "4f", "1/3", "2/3", 0.6448]], "relaxed_in": "r²SCANh", "starting_structure": "a calculated one from the Materials Project", "before_relaxation": {"space_group": "P6_3/mmc", "cell": {"a": 4.452, "c": 10.176}, "sites": [["Na", "2a", 0, 0, 0], ["Na", "2c", "1/3", "2/3", 0.25], ["S", "4f", "1/3", "2/3", 0.6442]]}}, "notes_on_the_results": {"notes": ["Relaxed Na₂S₂ (its formula unit is taken as NaS): space group P6_3/mmc, 8 atoms in the primitive cell, 21.94 Å³ per atom, 2.08 g/cm³", "Neighbours: Na1 has 6 S at 2.97 Å [NaS₆ octahedron, angles 83 to 97°]. Na2 has 6 S at 2.79 Å. S has 1 S at 2.15 Å and 6 Na (3 at 2.79 and 3 at 2.97 Å). The shortest Na–Na distance is 3.62 Å.", "Formation energy: −1.022 eV per atom, from bcc Na (space group Im-3m) and orthorhombic S₈ (space group Fddd).", "Magnetism: no moments.", "r²SCAN had relaxed the crystal to 21.96 Å³ per atom.", "Band gap (r²SCANh): 2.28 eV, direct, at Γ. On this structure r²SCAN's gap is 1.63 eV, and direct."]}, "run_times": {"this_calculation": ["r²SCAN single point, 4 runs (8 atoms): from 3 s (50 k-points) to 14 s (324 k-points) on 4 vCPUs, summing to 31 s.", "r²SCAN relaxation (8 atoms, 75 k-points, 5 steps): 14 s on 4 vCPUs (Intel Xeon).", "r²SCANh relaxation (8 atoms, 50 k-points, 3 steps): 24 s on 16 vCPUs (AMD EPYC).", "r²SCAN single point with band energies, 2 runs (8 atoms, 75 k-points): 5 s (bands at 45 k-points) and 7 s (bands at 3 k-points) on 4 vCPUs.", "r²SCANh single point (8 atoms, 75 k-points): 5 s on 16 vCPUs (AMD EPYC).", "Together these used 12 vCPU-minutes."]}}